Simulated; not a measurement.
{"formula": "Al2O3", "space_group": "C2/m", "property": "point defect", "of": {"defect": "Mg on Al's site", "site": ["Al", "4i", 0.342, 0, 0.1828]}, "method": {"name": "HSE06 supercell at one k-point, with the atoms relaxed from where r²SCAN left them after a search in PBEsol, and corrected for its size, with r²SCAN's changes of energy in a larger supercell of 190 atoms", "program": "VASP 6.6.1, with our DFT code for the band gap and the permittivities, and pydefect 0.10.1 for the correction", "known_error": "Only two deep acceptors' levels were checked, which were 0.06 and 0.13 eV deeper than measured; it binds localised holes less deeply than our study in r²SCAN, by up to 2 eV in the widest gaps; those tests had no larger supercell and no relaxation in the hybrid."}, "notes": ["Only the nearest neighbours are listed, so longer bonds may be left out. An element's sites are numbered in the order in which the structure lists them.", "The remaining notes are on the crystal's structure and ground state.", "A real form can lie above another if it is made at high pressure or temperature. DFT can also misrank two forms, as r²SCAN puts rutile above anatase, and hcp Co above bcc.", "The gap in r²SCAN is typically 20 to 30% too narrow, by our tests."], "caution": "Some of these results are doubtful; see the notes after them.", "values": {"host_band_gap_eV": 6.58, "stable_charges": [0, -1], "further_charges_may_be_stable": true, "transition_levels": [{"charges": "0/-1", "above_valence_band_eV": 0.6, "below_conduction_band_eV": 5.98}], "capture_of_a_carrier": {"charge_before": 0, "captures": "electron", "zero_phonon_line_eV": 5.98, "relaxation_energy_eV": 1.29, "mean_phonon_energy_meV": 76, "huang_rhys_factor": 16.9, "classical_barrier_to_nonradiative_capture_eV": 4.29, "emission_peak_if_radiative_eV": 4.69, "emission_width_at_300_K_eV": 0.78}}, "measured": ["Measured on Al2O3 (sapphire, R-3c): defect level above the valence band 0.7 eV (single crystal, for Mg, 220 to 300 K, acceptor, thermal energy to free trapped hole, compensated crystals after UV excitation, thermal recombination kinetics).", "Measured on Al2O3 (phase not stated): defect level above the valence band 0.7 eV (for Mg, acceptor, Al site, hole emission energy, thermal annealing kinetics).", "Measured on Al2O3 (phase not stated): defect level above the valence band 0.7 eV (for Mg, acceptor on Al site, hole release energy)."], "structure": {"cell": {"a": 11.809, "b": 2.91, "c": 5.62, "beta": 104.05}, "sites": [["Al", "4i", 0.0904, 0, 0.2957], ["Al", "4i", 0.342, 0, 0.1828], ["O", "4i", 0.1606, 0, 0.6089], ["O", "4i", 0.1735, 0, 0.067], ["O", "4i", 0.4952, 0, 0.7573]], "relaxed_in": "r²SCAN", "starting_structure": "a measured one from the Crystallography Open Database"}, "ground_state": {"method": "r²SCAN", "program": "our DFT code", "energy_above_hull_meV_per_atom": 21, "magnetic_order": "none"}, "notes_on_the_results": {"notes": ["Charges from +1 to −1 were calculated, in a supercell of 100 atoms whose images lie 10.2 Å apart. There, at one mean-value k-point, away from Γ, VASP relaxed 36 defect structures with PBEsol, and then, with r²SCAN, the best at each charge that the defect held. A relaxation stops, often at its first step in the second functional, once it is predicted to gain under 4 meV more in the first or 8 meV in the second, and that gain is counted. One that runs out of steps may have up to 50 meV left. The size correction (after Kumagai and Oba) uses a static permittivity of 8.0 to 8.5 by axis. Each of two sites of Al had its own search through the charges. The numbers here are for the site Al2, on which the defect costs least in r²SCAN, to within 0.05 eV, at a charge of 0.", "VASP then relaxed the perfect cell and four of the defect's structures in HSE06, on the same lattice. The perfect cell's atoms hardly moved. The valence-band top is the perfect cell's highest level, moved by r²SCAN's step from its k-point to the true top. The gap of 6.58 eV is HSE06's by our DFT code on r²SCAN's structure, plus the 0.02 eV by which relaxing widened it at the cell's k-point.", "With r²SCAN, VASP also relaxed the states that are stable or nearly so in a larger supercell, of 190 atoms whose images lie 12.9 Å apart, and corrected them likewise. That changed their energies by −0.01 eV at 0 and −0.03 eV at −1. HSE06 wasn't run in that cell, and its energies at those charges are given the same changes.", "As the Fermi level rises through the gap, the defect's charge goes from 0 to −1. (0/−1) lies 0.60 eV above the valence-band top and 5.98 eV below the conduction-band bottom. No positive state was found to be stable in the gap (but no starting structure put a second hole into the first one's distortion).", "Counting from the valence-band top, the study from r²SCAN's energies, in HSE06's gap of 6.56 eV on r²SCAN's structure, has (0/−1) at 1.45 eV. That study's energy at a charge of 0 isn't plain r²SCAN's, whose self-interaction tends to spread a carrier. The trapped hole's energy is taken from its orbital, as calculated in the same structure without that carrier.", "At a charge of −1, it has 6 O at 1.97 to 2.12 Å, where Al had 6 O at 1.87 to 2.00 Å. At a charge of 0, with one unpaired electron and 73% of the atoms' spin on one O, it has 6 O at 1.96 to 2.11 Å, where Al had 6 O at 1.87 to 2.00 Å.", "At a charge of +1 it can rearrange, but the best such structure that was found misses being stable by 0.44 eV where it comes nearest: it has 6 O at 1.88 to 2.17 Å, where Al had 6 O at 1.87 to 2.00 Å, and lies 0.3 Å off the site, and one O atom has moved 1.1 Å off its site, and two O have formed a bond of 1.47 Å.", "The defect's own relaxation in HSE06 gained 0.06 eV at +1, 0.01 eV at 0 and 0.00 eV at −1. With self-interaction taken out, the study in r²SCAN traps a hole 1.45 eV from the valence-band top, at a charge of 0. Methods can differ by half an eV or more on such a carrier, even on one structure.", "At a charge of 0 the defect can capture an electron from the conduction-band bottom, which frees 5.98 eV. The atoms then move, by 1.4 amu^½ Å in mass-weighted distance, and give 1.29 eV to phonons, so the emission peaks at 4.69 eV. Of that relaxation, 0.41 eV is the correction for the cell's size, mostly for the ions' polarisation beyond it. The motion and its forces are only those within the cell. By the forces that set off that motion, the phonons' mean energy is 76 meV, and so the Huang–Rhys factor is 17. That makes the band 0.74 eV wide at half its height in the cold, and 0.78 eV at 300 K. The two states' parabolas cross 4.3 eV up, which is the classical barrier to capture without light. Any error in HSE06's gap passes into these energies. Stiff modes rule the phonons' mean energy, so the Huang–Rhys factor is a lower bound. In our one test, HSE06 put the emission of C in GaN 0.6 eV too low.", "The levels on the other site are only for information, and are from r²SCAN's energies in the first supercell, counted from HSE06's valence-band top. On Al1 it costs 0.54 eV more in mid-gap, and has (0/−1) at 1.75 eV.", "HSE06 often makes so wide a gap too narrow, by a few tenths of an eV or, in the widest, by over 2 eV, so levels may lie further from one edge or both than is given, and one just inside the true gap may be missed.", "The remaining notes are on the crystal's structure and ground state.", "The crystal lies 21 meV per atom above another structure of this formula, a measured one (COD 2300448) in space group R-3c."]}, "run_times": {"this_property": ["Our DFT code, r²SCAN single point (10 atoms, 96 k-points): 4 s on 4 vCPUs (AMD EPYC 9R45).", "Our DFT code, HSE06 single point with band energies (10 atoms, 80 k-points, bands at 3 k-points): 26 s on 16 vCPUs (AMD EPYC).", "Our DFT code, r²SCAN single point with band energies (10 atoms, 200 k-points, bands at 4 k-points): 7 s on 4 vCPUs (AMD EPYC).", "Our DFT code, r²SCAN DFPT Γ-point phonons, permittivity and Born charges with their ground state (10 atoms, 96 k-points, further k-points of its own for the field's response): 26 s on 4 vCPUs (Intel Xeon 6975P-C).", "pydefect, finite-size charge corrections, 58 runs: 2 to 4 s each on 4 vCPUs, summing to 2.2 min.", "Its runs, timed or not, include those on the perfect crystal, and the semilocal search for the defect's structures."]}}